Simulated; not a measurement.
{"property": "adsorption energy", "adsorbate": "NMe3", "adsorbate_name": "trimethylamine", "adsorbate_formula": "C3H9N", "surface": "Ru(0001), with a quarter layer of O in hcp hollows (2×2)", "series": ["Adsorption of ammonia and the methylamines on Ru(0001), with a quarter layer of O in hcp hollows (2×2), changing the number of methyl groups", "Adsorption of NMe3 on metals with adsorbed O, changing the metal, with its usual cover of O", "Adsorption of NMe3 on the metals, nitrides and oxides that meet in selective deposition, changing the surface", "Adsorption of NMe3 on Ru(0001), changing how the surface is ended"], "definition": "The energy of the slab with one adsorbate, less those of the relaxed clean slab and the free adsorbate, so that a negative one means binding. It has no zero-point, thermal or spin–orbit term.", "method": "Plane-wave PAW DFT, with a dipole correction and Gaussian smearing of 0.2 eV, extrapolated to none. r²SCAN+rVV10 relaxed the slabs at a cutoff of 570 eV with a shifted 2×2 mesh, and their energies are single points with a shifted 3×3 mesh. rev-vdW-DF2 and vdW-DF2 each relaxed the lowest structure and its references again, with no search of its own (so a looser form may be lower in it) and with the slab scaled to its own lattice, at 510 eV (570 for vdW-DF2). The free adsorbate is in a box, at Γ with 0.01 eV of smearing, relaxed from a conformer that the learned potential OrbMol chose. The DFT code's cutoffs are the middle of a smooth edge, and its single points have its search for lower electronic states. The slab's runs have no spin.", "slab": "The slab was cut from the bulk crystal, with 4 atomic layers. The lowest 2 are held at the bulk's places. Its cell has 64 Ru and 4 O, and one adsorbate on one side, which is 0.99 per nm².", "search": "The learned potential PET-MAD with D3 and another learned potential proposed poses from 240 starts and 48 further moves. DFT took a few steps in 8 trials, and went on to relax 3. The search was for the whole molecule, and didn't look for its reactions, whose products may lie much lower. Starts were put in contact, so a barrier may lie between the gas and a structure here.", "known_errors": "This sort of face wasn't checked against measurements. On others r²SCAN+rVV10 mostly bound small adsorbates too strongly, with mean errors of 23% for atoms, radicals and CO on bare metals, 31% for other molecules there and 41% on bare conducting compounds. Against the RPA on its own structures, on Cu, Ru, Mo and TiN, r²SCAN+rVV10 bound molecules more strongly by 0.42 eV on average (44%, in 38 cases), and atoms and radicals by 0.45 eV (12%, in 17). rev-vdW-DF2 did so by 21% and 13%. In 70 random cases, two searches that were at least as thorough as this one differed by over 0.05 eV in five (by up to 1.2 eV, or about 50%), and in a sixth only one of them found a minimum with the molecule whole. So a lower structure is missed in a few per cent or more. In 25 cases, 1.3 to 2 times the area moved the energy by 0.02 eV on average (1%), and 0.19 at most. On ten metallic faces two more held layers moved CO's and O's energies by 0.06 eV on average (2%), and by 0.13 at most.", "adsorption_energy_eV": {"r²SCAN+rVV10": -1.52, "rev-vdW-DF2": -1.29, "vdW-DF2": -1.04}, "agreement": "The 3 functionals agree on the sign. They span 0.48 eV, or 32% of r²SCAN+rVV10's value.", "log10_of_the_desorption_rate_per_s": {"about": "Only an estimate, which takes the binding energy for the barrier. Its prefactor of 1e16 per second is assumed, and could be off by two or three powers of ten. Each 0.1 eV of error in the energy is about another, and r²SCAN+rVV10 mostly binds too strongly, so the true rate is probably higher, and may lie outside the range. A reaction may come first.", "150 °C": {"r²SCAN+rVV10": -2, "range_over_the_functionals": [-2, 4]}, "300 °C": {"r²SCAN+rVV10": 3, "range_over_the_functionals": [3, 7]}}, "in_r²SCAN+rVV10": {"geometry": {"about": "A bond here is a distance within 0.4 Å of the sum of two covalent radii, or 0.3 Å with H.", "binding": "Its N is bonded to 1 Ru of the surface.", "bonds_to_the_surface": {"adsorbate N (which had bonds to 3 C) to surface Ru": {"ang": [2.41], "bond_index_ICOBI": [0.28]}}, "height_of_its_lowest_N_over_the_outermost_O_ang": 1.31, "its_most_changed_bonds_free_and_adsorbed_ang": {"C–N": [[1.449, 1.479], [1.449, 1.479], [1.45, 1.479]]}, "angles_free_and_adsorbed_deg": {"at its bonded N": [[110.8, 110.8, 110.8], [106.9, 106.9, 107.0]]}, "largest_move_in_the_slab_but_for_H_ang": {"Ru": 0.13}, "shortest_distance_to_its_periodic_images_ang": 6.6}, "parts_of_the_energy_eV": {"straining_the_slab": 0.12, "straining_the_adsorbate": 0.09, "joining_the_two_in_those_shapes": -1.73}, "rVV10's_term_within_the_whole_eV": -0.53, "bader_charges_e": {"net_on_the_adsorbate's_atoms": 0.14, "at_its_closest_bonds_before_and_after": {"adsorbate N (which had bonds to 3 C)": [-1.03, -1.01], "surface Ru": [-0.01, 0.12]}}, "dipole_of_the_free_adsorbate_debye": 0.49, "work_function_clean_and_covered_eV": [5.29, 4.2], "d_band_centre_of_the_clean_site_from_the_fermi_level_eV": {"Ru": -1.64}, "other_relaxed_structures": [{"binding": "Its N is bonded to 1 Ru of the surface.", "closest_bonds": ["adsorbate N (which had bonds to 3 C) to surface Ru (which had 1 O among its neighbours), 2.40 Å"], "energy_from_the_same_zero_eV": -1.13}], "structure": {"about": "In Å, from the slab's nearest atom, with z along the outward normal.", "cell_ang": [[10.788, 0.0, 0.0], [-5.394, 9.343, 0.0], [0.0, 0.0, 28.0]], "adsorbate": ["C -3.89 2.26 1.86", "N -2.70 1.57 1.31", "C -1.52 2.26 1.86", "C -2.70 0.20 1.86", "H -3.91 3.29 1.54", "H -4.80 1.75 1.54", "H -3.85 2.23 2.96", "H -0.61 1.75 1.53", "H -1.56 2.23 2.96", "H -1.50 3.29 1.53", "H -3.59 -0.34 1.54", "H -2.70 0.25 2.96", "H -1.81 -0.33 1.54"], "nearest_atoms_of_the_slab": ["O 0.00 0.00 0.00", "O -2.71 4.69 0.00", "Ru -2.71 1.57 -1.10", "O -5.42 0.00 0.00", "Ru -1.28 3.87 -1.14", "Ru 0.00 1.65 -1.15", "Ru -1.43 -0.82 -1.15", "Ru -3.99 -0.83 -1.14", "Ru -4.14 3.87 -1.14", "Ru -5.42 1.65 -1.14", "Ru 1.26 3.86 -1.13", "Ru -6.68 3.86 -1.13", "Ru -2.71 -3.02 -1.13"]}}, "as_the_other_functionals_relaxed_it": {"rev-vdW-DF2": {"lattice_longer_by_percent": 0.5, "bond_from_its_N_to_Ru_ang": 2.43}, "vdW-DF2": {"lattice_longer_by_percent": 3.6, "binding": "Its N is near enough to the surface's Ru for a long or partial bond.", "distance_from_its_N_to_Ru_ang": 2.63}}, "orbital_levels_from_the_vacuum_eV": {"about": "An empty level within 1.2 eV of the vacuum is left out.", "r²SCAN+rVV10": {"free_adsorbate": {"highest_filled": -5.11}}}, "runs_below": "They are those on the slab with its adsorbate, and any that ran out of memory. The references' had like inputs, and are left out with their warnings. The first steps were stopped after six on purpose, which the DFT code can call a failure.", "run_times": ["relaxations with a learned potential, and not DFT (81 atoms): 21 s on one shared H100.", "search for poses with the learned potential PET-MAD-S 1.6.0 and D3 (81 atoms): 936 s on 16 vCPUs (AMD EPYC).", "r²SCAN+rVV10 first steps from several poses in the DFT code, 2 runs (81 atoms): 865 to 1,051 s each on 8 vCPUs (AMD EPYC).", "r²SCAN+rVV10 relaxation, 2 runs (81 atoms): 276 to 284 s each on 8 vCPUs (AMD EPYC).", "r²SCAN+rVV10 single point, 2 runs (81 atoms): 414 to 927 s each on 8 vCPUs (AMD EPYC).", "rev-vdW-DF2 relaxation (81 atoms): 203 s on 8 vCPUs (AMD EPYC).", "rev-vdW-DF2 single point (81 atoms): 133 s on 8 vCPUs (AMD EPYC).", "vdW-DF2 relaxation (81 atoms): 385 s on 8 vCPUs (AMD EPYC).", "vdW-DF2 single point (81 atoms): 138 s on 8 vCPUs (AMD EPYC)."]}